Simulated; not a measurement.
{"formula": "WO2Cl2", "space_group": "Pmc2_1", "property": "refractive index and optical absorption", "method": {"name": "r²SCAN+rVV10 by independent particles, moved to HSE06's gap, without excitons, local fields, phonons or spin–orbit coupling", "program": "dft", "known_error": "In our tests on 54 crystals with direct gaps over 1.2 eV, it missed the refractive index measured below the gap by 3% on average, while Abbe numbers were about a quarter too high, and absorption near the edge was often only half the measured."}, "notes": ["Local fields would lower the index and the absorption most for light polarised perpendicular to its layers. In our tests on four layered semiconductors, that index less the one within the layers was 0.2 to 0.6 too high, so a large birefringence may be half the real one, and a small one many times too small or of the wrong sign. If p, d or f levels of W form a band edge, spin–orbit coupling mixes them, which can brighten a weak or forbidden transition, though not one that parity forbids, and can shrink the spread between polarisations.", "The onsets share the error of HSE06's gap. In our tests on 25 oxides of early transition metals to which it gave 2 to 4 eV, HSE06 missed the measured gap, mostly an edge of absorption, by 0.4 eV on average, and was usually too wide.", "Coordinates of k are in the reciprocal axes of the conventional cell.", "The remaining notes are on the crystal's structure and ground state.", "The gap in r²SCAN+rVV10 is typically 20 to 30% too narrow, by our tests."], "caution": "Some of these results are doubtful; see the notes after them.", "values": {"refractive_index_at_long_wavelengths": 2.03, "electronic_permittivity": 4.12, "refractive_index_at_589_nm": 2.15, "refractive_index_at_589_nm_by_polarisation": {"along a": 2.34, "along b": 2.02, "along c": 2.06}, "birefringence_at_long_wavelengths": 0.239, "birefringence_at_589_nm": 0.318, "abbe_number": 11, "onset_of_direct_absorption_at_1_per_μm_eV": 3.52, "onset_above_band_gap_eV": 0.31, "onset_of_direct_absorption_at_10_per_μm_eV": 3.58, "direct_absorption_at_589_nm_per_μm": 0, "efficiency_of_an_ideal_solar_cell_0.5_μm_thick_by_direct_absorption_percent": 1.4}, "structure": {"cell": {"a": 7.978, "b": 3.865, "c": 7.623}, "sites": [["W", "2a", 0, 0.0554, 0], ["O", "2a", 0, 0.0071, 0.2308], ["O", "2a", 0, 0.4925, 0.483], ["Cl", "4c", 0.2838, 0.0165, 0.4664]], "relaxed_in": "r²SCAN+rVV10", "starting_structure": "a calculated one from the Materials Project"}, "ground_state": {"method": "r²SCAN+rVV10", "program": "dft", "energy_above_hull_meV_per_atom": 17, "magnetic_order": "none"}, "notes_on_the_results": {"notes": ["Every transition is moved up by 0.74 eV, which makes the least direct gap 3.27 eV, as in HSE06. The band gap in HSE06 is 3.22 eV, and without phonons nothing is absorbed between the two.", "The transition across r²SCAN+rVV10's least direct gap, at the zone-boundary point k = (0.5, 0, 0), is weak: its Kane energy 2|p|²/m is 0.07 eV, as a mean over polarisations (0.00 along a, 0.21 along b and 0.00 along c). That is summed over the 2 transitions within about 0.03 eV of the lowest. The first transition at that point whose mean Kane energy is 1 eV or more lies 0.29 eV higher.", "Some polarisation reaches 1 per μm at 3.52 eV, and at 3.90 eV all of them do, a spread of 0.38 eV. By axis, it is first reached at 3.52 eV along a, 3.90 eV along b and 3.80 eV along c.", "Up to 10 eV, the mean ε₂, smoothed, has peaks of 7.4 at 4.3 eV, 2.9 at 6.3 eV and 3.6 at 8.4 eV.", "Spin–orbit coupling, which is left out, narrows the least direct gap by 0.08 eV, and may move the onsets by as much.", "The remaining notes are on the crystal's structure and ground state.", "The crystal lies 17 meV per atom above another structure of this formula, one from our own calculations in space group Cc."]}, "run_times": {"this_property": ["HSE06 single point with band energies (10 atoms, 54 k-points, bands at 7 k-points): 20 s on 16 vCPUs (AMD EPYC).", "r²SCAN+rVV10 single point with independent-particle optics, 2 runs (10 atoms, 72 k-points): 31 s (1 k-point for the optics, 30 empty bands) and 2.9 min (54 empty bands) on 4 vCPUs (AMD EPYC).", "Together these used 19 vCPU-minutes."]}}